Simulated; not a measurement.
{"formula": "ZrTi2Ga4", "space_group": "I4/mmm", "property": "orbital make-up of the electronic states", "method": {"name": "r²SCAN, with Löwdin's projections of the states", "program": "our DFT code", "known_error": "In our tests on 61 crystals, our DFT code and VASP agreed within 0.05 eV on a centre and 1 point on a share nine times in ten, but another choice of orbitals often changes a share by 10 to 60% of itself, and typically moves a centre by 0.1 eV, or by 0.3 for an early metal's d and 0.7 for a metal's p."}, "notes": ["Our DFT code projects the states on free atoms' orbitals, made orthogonal by Löwdin's method, and our own script averages over energy, so counts and shares are approximate.", "A shell's centre is the mean energy of the middle 80% of its filled states, over all its element's atoms, and its marks are the means around their 10% and 90% points. Its count includes its share of the bonds, so a formally empty shell has one too.", "Energies are from the Fermi level, and states are counted down to −17 eV. A shell may have gaps between its marks, so its centre is a mean and needn't be a level. Weight in a distant band can pull a mark far out, and the centre too.", "Densities of states are of both spins, and are converged to about 5%, except beside narrow peaks and in dips. Those at the Fermi level are averaged over about 0.1 eV, so beside a steep edge they take in its tail.", "The rest of the states lies in shells that aren't named, such as most elements' outer s, or in no orbital, as between the atoms. Most metals' empty p shells aren't projected on, so their neighbours' counts and shares take in part of that weight."], "values": {"filled_shells": {"Zr 4d": {"electrons_per_atom": 3.1, "centre_eV": -1.7, "lower_mark_eV": -5.9, "upper_mark_eV": -0.3}, "Ti 3d": {"electrons_per_atom": 3.0, "centre_eV": -1.44, "lower_mark_eV": -4.6, "upper_mark_eV": -0.2}, "Ga 4s": {"electrons_per_atom": 1.0, "centre_eV": -6.89, "lower_mark_eV": -9.6, "upper_mark_eV": -3.0}, "Ga 4p": {"electrons_per_atom": 2.3, "centre_eV": -3.19, "lower_mark_eV": -7.6, "upper_mark_eV": -0.9}}, "states_at_the_fermi_level_per_eV_per_atom": 0.62, "mean_states_per_eV_per_atom_in_ranges_from_the_fermi_level": {"−1.5 to 0 eV": 0.68, "−0.3 to 0 eV": 0.7, "0 to 0.3 eV": 0.56, "0 to 1.5 eV": 0.51}, "shares_at_the_fermi_level_percent": {"Ti 3d": 60, "Zr 4d": 21, "Ga 4p": 15, "Ga 4s": 1, "the rest": 3}, "states_at_the_fermi_level_per_eV_per_atom_of_its_element": {"Zr 4d": 0.9, "Ti 3d": 1.3, "Ga 4s": 0.011, "Ga 4p": 0.16}}, "structure": {"cell": {"a": 6.52, "c": 5.448}, "sites": [["Zr", "2a", 0, 0, 0], ["Ti", "4d", 0, 0.5, 0.25], ["Ga", "8h", 0.3048, 0.3048, 0]], "relaxed_in": "r²SCAN", "starting_structure": "a calculated one from the Materials Project"}, "ground_state": {"method": "r²SCAN", "program": "our DFT code", "energy_above_hull_meV_per_atom": 0, "magnetic_order": "none"}, "notes_on_the_results": {"notes": ["Within 1.5 eV of the Fermi level the density of states, per eV and atom and averaged over about 0.1 eV, is highest (0.99) at the upper end of that range. Within 1.5 eV of the Fermi level it is lowest (0.22) at +0.60 eV."]}, "run_times": {"this_property": ["Our DFT code, r²SCAN single point with density of states (7 atoms, 9×9×9 k-mesh, 16×16×16 k-mesh for the density of states): 20 s on 16 vCPUs (AMD EPYC)."]}}